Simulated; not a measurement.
{"formula": "Y3Al5O12", "space_group": "Ia-3d", "property": "the optical frequencies, with the atoms that move in each", "method": {"name": "lattice dynamics at Γ, starting from the crystal as relaxed in B3LYP", "program": "our DFT code", "run_in": "B3LYP", "as_run": ["Our DFT code calculated the vibrations at Γ by perturbation theory in B3LYP, for the relaxed crystal. The force constants come from a coarser k-mesh than usual, and are corrected by the change that r²SCAN shows between the two."], "in_general": "The harmonic frequencies at the zone centre of the primitive cell are calculated in the ground state's own method and magnetic order, for a metal or an insulator. They leave out the longitudinal shift, anharmonicity and the rest of the zone, so they can't show that a crystal is stable. Against 15 or more crystals' measurements, r²SCAN's and HSE06's highest frequency was typically 2 or 3% off, more if soft. Our DFT code gives the force constants, or VASP the forces on displaced atoms, from which our own scripts take them. The scripts impose the crystal's symmetry and the acoustic sum rule, and find the modes."}, "notes": ["Our DFT code calculated the vibrations at Γ by perturbation theory in B3LYP, for the relaxed crystal. The force constants come from a coarser k-mesh than usual, and are corrected by the change that r²SCAN shows between the two."], "structure": {"cell": {"a": 12.081}, "sites": [["Y", "24c", 0.125, 0, 0.25], ["Al", "16a", 0, 0, 0], ["Al", "24d", 0.375, 0, 0.25], ["O", "96h", 0.0306, 0.0496, 0.6492]], "relaxed_in": "B3LYP", "starting_structure": "a measured one from the Crystallography Open Database"}, "values": {"lowest_optical_vibration_at_Γ_in_cm⁻¹": 116, "highest_vibration_at_Γ_without_the_longitudinal_shift_in_cm⁻¹": 857}, "notes_on_the_results": {"notes": ["Optical vibrations at Γ in cm⁻¹, each with the element that has the largest share of its kinetic energy: 116 (×3, 84% Y), 127 (×3, 92% Y), 132 (×3, 93% Y), 137 (×3, 94% Y), 141 (×3, 92% Y), 154 (×3, 60% Y), 160 (×2, 69% Y), 164 (49% Y), 174 (78% Y), 176 (×3, 37% Y), 183 (×3, 75% Y), 207 (×3, 66% Y), 210 (×3, 38% O), 213 (×2, 63% Y), 213 (×3, 37% Y), 220 (×3, 46% Al), 235 (×3, 48% O), 253 (×3, 54% Y), 254 (×2, 41% Al), 255 (60% O), 257 (×3, 61% O), 279 (×3, 57% O), 280 (×3, 63% Al), 282 (×3, 67% O), 286 (×3, 80% O), 292 (×3, 85% O), 301 (×2, 100% O), 303 (×3, 67% O), 315 (54% O), 322 (×3, 49% Al), 325 (86% O), 328 (×3, 60% O), 329 (×2, 77% O), 331 (×2, 54% Al), 343 (×3, 61% O), 358 (100% O), 362 (×2, 89% O), 362 (×3, 88% O), 366 (×3, 55% O), 367 (×3, 60% O), 369 (×3, 75% O), 384 (×3, 75% O), 384 (×3, 93% O), 387 (83% O), 392 (×3, 60% O), 394 (×2, 81% O), 398 (52% O), 399 (×3, 92% O), 410 (×3, 76% O), 420 (×2, 62% O), 422 (×3, 56% O), 423 (×3, 58% O), 424 (65% O), 435 (×3, 69% O), 436 (59% O), 439 (×3, 69% Al), 439 (×2, 51% O), 447 (×3, 91% O), 455 (×3, 64% Al), 456 (80% Al), 467 (×3, 72% O), 469 (×3, 93% O), 503 (×3, 49% Al), 510 (×3, 88% O), 514 (66% O), 518 (×2, 90% O), 522 (×2, 85% O), 533 (×3, 94% O), 535 (×2, 81% O), 543 (×3, 96% O), 559 (100% O), 560 (×3, 69% O), 567 (×3, 80% O), 575 (×3, 71% O), 598 (×3, 81% O), 613 (×2, 79% O), 634 (78% O), 664 (×3, 64% O), 677 (×3, 66% O), 678 (×3, 64% O), 684 (×3, 72% O), 704 (×2, 100% O), 704 (×3, 58% O), 708 (×3, 64% O), 720 (×3, 91% O), 738 (×2, 54% O), 742 (×2, 54% O), 742 (×3, 68% O), 747 (×2, 88% O), 750 (99% O), 773 (×3, 83% O), 774 (×3, 65% O), 777 (100% O), 781 (×3, 79% O), 833 (69% O), 849 (×3, 67% O), 857 (58% O). In a polar crystal these are the transverse frequencies.", "Each element's frequency in cm⁻¹, if one of its atoms moved in every primitive cell, all in step, with the other atoms held, as a root mean square over sites and directions: Y 213, Al 483 and O 510. The root mean square of all the frequencies at Γ, with the three acoustic ones as zero, is 470 cm⁻¹."]}, "run_times": {"this_calculation": ["Our DFT code, B3LYP DFPT Γ-point phonons with their ground state (80 atoms, 2×2×2 k-mesh): 2.1 h on 32 vCPUs (AMD EPYC).", "Our DFT code, r²SCAN DFPT Γ-point phonons with their ground state, 2 runs (80 atoms): 1.9 min (2×2×2 k-mesh) and 2.9 min (3×3×3 k-mesh) on 16 vCPUs.", "Together these used 69 vCPU-hours."]}}